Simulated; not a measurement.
{"formula": "Sc4Pd3", "space_group": "R-3m", "property": "electric field gradients and quadrupole couplings", "method": {"name": "r²SCAN", "program": "our DFT code", "known_error": "In our tests on 74 crystals, 83 quadrupole couplings of various elements lay typically 10% from the measured ones, and within 25% four times in five, though small ones can be far off."}, "notes": ["The gradients are for atoms at rest. Vzz is the tensor's principal value of largest size. A coupling is the size of eQVzz/h, for the isotope's tabulated quadrupole moment Q (Stone, IAEA, INDC(NDS)-0833, 2021). A site's number counts its element's sites in the structure's order."], "caution": "Some of these results are doubtful; see the notes after them.", "structure": {"cell": {"a": 4.615, "c": 22.46}, "sites": [["Sc", "6c", 0, 0, 0.127], ["Sc", "6c", 0, 0, 0.3779], ["Pd", "3a", 0, 0, 0], ["Pd", "6c", 0, 0, 0.2523]], "relaxed_in": "r²SCAN", "starting_structure": "a calculated one from the Alexandria database"}, "values": {"sites": {"Sc1": {"Vzz_1e21_V_per_m2": -3.22, "asymmetry": 0.0, "Vzz_axis": "along c (towards a neighbouring Pd)", "isotope": "45Sc", "quadrupole_coupling_size_MHz": 17.1, "highest_NQR_line_MHz": 3.67}, "Sc2": {"Vzz_1e21_V_per_m2": 3.03, "asymmetry": 0.0, "Vzz_axis": "along c (towards a neighbouring Pd)", "isotope": "45Sc", "quadrupole_coupling_size_MHz": 16.1, "highest_NQR_line_MHz": 3.45}, "Pd1": {"Vzz_1e21_V_per_m2": -0.15, "asymmetry": 0.0, "isotope": "105Pd", "quadrupole_coupling_size_MHz": 2.37, "highest_NQR_line_MHz": 0.712}, "Pd2": {"Vzz_1e21_V_per_m2": -0.35, "asymmetry": 0.0, "isotope": "105Pd", "quadrupole_coupling_size_MHz": 5.57, "highest_NQR_line_MHz": 1.67}}}, "ground_state": {"method": "r²SCAN", "program": "our DFT code", "energy_above_hull_meV_per_atom": 63, "magnetic_order": "none"}, "notes_on_the_results": {"notes": ["The gradient at Pd1 and Pd2 is what is left of large parts that cancel. In our repeats of gradients over 0.3 × 10²¹ V/m² that passed our other checks, our DFT code's and VASP's sizes differed by over a quarter at 3 of 36 sites of Pd and 12 of 55 of Pt.", "At Pd1 and Pd2, a coarser mesh of k-points may change the gradient by up to a quarter, or by 0.04 × 10²¹ V/m² where it is small."]}, "run_times": {"this_property": ["Our DFT code, r²SCAN single point with electric field gradients (7 atoms, 2,916 k-points): 14 s on 16 vCPUs (AMD EPYC).", "Our DFT code, r²SCAN single point with electric field gradients (7 atoms, 1,372 k-points): 23 s on 4 vCPUs (AMD EPYC).", "Together these used 5.3 vCPU-minutes."]}}